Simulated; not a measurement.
{"subject": "Diffusion of Zn along the Σ9 (221)[1-10] symmetric tilt boundary of Ir (fcc)", "series": ["Solutes and the host's own atoms diffusing along the Σ9 (221)[1-10] symmetric tilt boundary of Ir (fcc), in which the moving element changes", "Diffusion of Zn along grain boundaries of Ir (fcc), in which the boundary changes", "Diffusion of Zn along the Σ9 (221)[1-10] symmetric tilt boundary of metals, in which the host changes"], "method": "Plane-wave PAW r²SCAN, at a cutoff of 570 eV, with no spin–orbit coupling, zero-point energy, tunnelling or entropy. The periodic cell has 152 sites and one defect, 9.8 Å from its images. Its size is fixed, as are the atoms at its second boundary, 12.5 Å away. The perfect crystal's cell has 108 sites, and meshes that are about as dense. A learned potential proposed the defect's forms and the hops between them, some of several atoms at once, within about 4.5 Å of the boundary. An optimiser of ours then relaxed on r²SCAN's forces the forms that might be lowest, and the forms and saddles of the lowest routes, aiming at 0.03 eV/Å, on 4 k-points and with a Gaussian smearing of 0.25 eV. Those runs had no spin. It passed by those of the host's hops that the potential, corrected by the case's DFT results, put about 0.3 eV or more under their route's top. Hops in which atoms pass from site to site in a ring round the cell were left out. Each relaxed hop was traced from end to end, in steps that move no atom by more than about 1 Å, so a short one may have no points but its ends and its top. No frequencies were calculated. Each energy is a single point on 28 k-points, with a search for lower electronic states, extrapolated from a smearing of 0.15 eV. There the program solves a few k-points and interpolates to the rest, and the search's trials take a coarser mesh. The other methods are such single points on r²SCAN's deciding structures, on 28 k-points, scaled to their own volume of Ir: PBEsol (330 eV, lengths × 0.9959) and RPBE (330 eV, lengths × 1.011). Lengths, charges and moments are r²SCAN's. A route is a chain of hops that carries Zn on without end, at least partly along the named direction, and its migration barrier is its highest point over that defect's lowest form. A guest and its vacancy or extra atom travel together, within about half the cell's width, so routes on which they part are left out. Each activation energy counts from the lowest state in its own cell, so where the boundary binds the mover it can have a higher one than the crystal and still carry more. An activation energy adds the cost of forming that defect from the lowest state of Zn in the same cell, with the host's atoms taken from or given to the perfect crystal.", "known_errors": "In random cases without a gap, a second search, twice as hard and on another potential, changed the easiest direction's value by 0.03 eV on average (2% of the mean value), and by over 0.1 eV in 4 of 32, and the other direction's by 0.02 eV on average (1% of the mean value), and by over 0.1 eV in 3 of 32. In tests, mostly of metals' grain boundaries, a new search in a cell of about twice the area changed the easiest direction's value by 0.15 eV on average (8% of the mean value), and by over 0.1 eV in 7 of 12, and the other direction's by 0.13 eV on average (6% of the mean value), and by over 0.1 eV in 3 of 11. One ordered boundary or interface at 0 K isn't a real one, which is more disordered and has many routes.", "lab_check": "This sort missed its lab check, of activation energies in metals. Differences between guests in one metal were off by 0.41 eV, or 148% of their measured size. Differences between metals' self-diffusion were off by 0.50 eV, or 54% of their measured size. Most guests' measurements are of the triple product, which includes segregation, and were compared with the route's top over the guest in the perfect crystal. The median of three of our higher-energy boundaries stood for a polycrystal. Each was taken in its easiest direction, though a real polycrystal needs the harder ones too.", "clean_boundary": {"method": "r²SCAN", "crystal": "fcc", "sigma": 9, "disorientation_deg": 38.94, "energy_J_m2": 1.286, "excess_volume_A": 0.3, "work_of_separation_J_m2": 4.45, "roomiest_hole_radius_A": 2.12, "roomiest_hole_radius_in_the_bulk_A": 1.92, "repeat_in_coincidence_cells": 1, "found_by": "A search of 1,811 trials on interatomic potentials, ranked by the learned PET-MAD, varied the grains' slide, the boundary's number of atoms and its repeat, at the crystal's composition. r²SCAN relaxed the lowest candidates, and this is the lowest of those that ended soundly, or the simplest that ties with it."}, "in_the_perfect_crystal": [{"defect": "Zn on a site", "searched": {"PET-MAD": {"starts": 5, "forms": 1}, "r²SCAN": {"forms": 1}}, "forms": [{"form": "A", "Zn": {"neighbours_A": {"Ir": [2.72, 2.72, 2.72, 2.72, 2.72, 2.72, 2.72, 2.72, 2.72, 2.72, 2.72, 2.72]}, "next_atom_beyond_those_A": 3.83, "Voronoi_volume_A3": 14.3, "from_the_nearest_Ir_site_A": 0.0, "Bader_charge_e": 0.7}, "over_the_lowest_form_eV": {"r²SCAN": 0.0}}], "lowest_form_over_the_lowest_state_of_Zn_here_eV": {"r²SCAN": 0.0, "PBEsol": 0.0, "RPBE": 0.0}}, {"defect": "Zn in place of Ir, with one Ir vacancy", "searched": {"PET-MAD": {"starts": 20, "forms": 5, "paths": 12}, "r²SCAN": {"forms": 4, "paths": 2, "further_tops_looked_at": 1}}, "forms": [{"form": "A", "Zn": {"neighbours_A": {"Ir": [2.71, 2.71, 2.71, 2.71, 2.72, 2.72, 2.73, 2.74, 2.74, 2.74, 2.75, 2.78]}, "next_atom_beyond_those_A": 3.8, "Voronoi_volume_A3": 14.4, "from_the_nearest_Ir_site_A": 0.03, "Bader_charge_e": 0.71}, "emptiest_Ir_site_before_it_was_emptied": {"neighbours_A": {"Ir": [2.72, 2.72, 2.72, 2.72, 2.72, 2.72, 2.72, 2.72, 2.72, 2.72, 2.72, 2.72]}, "next_atom_beyond_those_A": 3.84, "Voronoi_volume_A3": 14.2}, "nearest_atom_to_that_site_now_A": 2.65, "Zn_to_that_A": 5.4, "over_the_lowest_form_eV": {"r²SCAN": 0.0}}, {"form": "B", "Zn": {"neighbours_A": {"Ir": [2.66, 2.66, 2.66, 2.66, 2.71, 2.71, 2.79, 2.79, 2.79, 2.79, 2.85]}, "next_atom_beyond_those_A": 3.7, "Voronoi_volume_A3": 15.7, "from_the_nearest_Ir_site_A": 0.14, "Bader_charge_e": 0.67}, "emptiest_Ir_site_before_it_was_emptied": {"neighbours_A": {"Ir": [2.72, 2.72, 2.72, 2.72, 2.72, 2.72, 2.72, 2.72, 2.72, 2.72, 2.72, 2.72]}, "next_atom_beyond_those_A": 3.84, "Voronoi_volume_A3": 14.2}, "nearest_atom_to_that_site_now_A": 2.58, "Zn_to_that_A": 2.58, "over_the_lowest_form_eV": {"r²SCAN": 0.04}}, {"form": "C", "Zn": {"neighbours_A": {"Ir": [2.71, 2.71, 2.72, 2.72, 2.72, 2.72, 2.73, 2.73, 2.73, 2.73, 2.74, 2.74]}, "next_atom_beyond_those_A": 3.83, "Voronoi_volume_A3": 14.3, "from_the_nearest_Ir_site_A": 0.01, "Bader_charge_e": 0.69}, "emptiest_Ir_site_before_it_was_emptied": {"neighbours_A": {"Ir": [2.72, 2.72, 2.72, 2.72, 2.72, 2.72, 2.72, 2.72, 2.72, 2.72, 2.72, 2.72]}, "next_atom_beyond_those_A": 3.84, "Voronoi_volume_A3": 14.2}, "nearest_atom_to_that_site_now_A": 2.67, "Zn_to_that_A": 4.71, "over_the_lowest_form_eV": {"r²SCAN": 0.06}}], "lowest_form_over_the_lowest_state_of_Zn_here_eV": {"r²SCAN": 1.63, "PBEsol": 1.88, "RPBE": 1.54}, "main_hops": [{"hop": 1, "between_forms": ["B", "B"], "atoms_that_move_A": [["Zn", 2.44]], "Zn_at_the_top": {"neighbours_A": {"Ir": [2.44, 2.44, 2.44, 2.44]}, "next_atom_beyond_those_A": 2.99, "Voronoi_volume_A3": 17.7, "Bader_charge_e": 0.65}, "top_over_its_two_ends_eV": {"r²SCAN": [0.55, 0.55]}, "top_over_the_lowest_form_eV": {"r²SCAN": 0.59}}, {"hop": 2, "between_forms": ["B", "B"], "atoms_that_move_A": [["Ir", 2.71]], "Ir_at_the_top": {"neighbours_A": {"Ir": [2.46, 2.5, 2.52, 2.84, 2.84, 3.0, 3.01], "Zn": [2.46]}, "next_atom_beyond_those_A": 3.54, "Voronoi_volume_A3": 17.8, "Bader_charge_e": -0.02}, "top_over_its_two_ends_eV": {"r²SCAN": [2.43, 2.43]}, "top_over_the_lowest_form_eV": {"r²SCAN": 2.48}}], "lowest_route_in_any_direction": {"hops_in_a_repeat": 4, "repeat_A": 2.72, "highest_hop": 2, "migration_barrier_eV": {"r²SCAN": 2.48, "PBEsol": 2.56, "RPBE": 2.33}}}, {"defect": "Zn as an interstitial, or on a site beside an interstitial Ir atom", "not_calculated": "The learned potential put this defect's forms, and any routes that it found, over 1 eV above another's."}], "at_the_boundary": [{"defect": "Zn on a site", "searched": {"PET-MAD": {"starts": 23, "forms": 7}, "r²SCAN": {"forms": 3}}, "forms": [{"form": "A", "Zn": {"height_A": 1.11, "neighbours_A": {"Ir": [2.55, 2.61, 2.61, 2.73, 2.73, 2.74, 2.74, 2.74, 2.77, 2.77]}, "next_atom_beyond_those_A": 3.32, "Voronoi_volume_A3": 15.6, "from_the_nearest_Ir_site_A": 0.06, "Bader_charge_e": 0.66}, "over_the_lowest_form_eV": {"r²SCAN": 0.0}}, {"form": "B", "Zn": {"height_A": 3.63, "neighbours_A": {"Ir": [2.68, 2.7, 2.7, 2.73, 2.73, 2.73, 2.73, 2.75, 2.75, 2.75, 2.77, 2.77]}, "next_atom_beyond_those_A": 3.78, "Voronoi_volume_A3": 14.4, "from_the_nearest_Ir_site_A": 0.05, "Bader_charge_e": 0.72}, "over_the_lowest_form_eV": {"r²SCAN": 0.01}}], "lowest_form_over_the_lowest_state_of_Zn_here_eV": {"r²SCAN": 0.0, "PBEsol": 0.0, "RPBE": 0.0}}, {"defect": "Zn in place of Ir, with one Ir vacancy", "searched": {"PET-MAD": {"starts": 176, "forms": 199, "paths": 953}, "r²SCAN": {"forms": 16, "paths": 15, "further_tops_looked_at": 6}}, "forms": [{"form": "A", "Zn": {"height_A": 0.42, "neighbours_A": {"Ir": [2.62, 2.62, 2.68, 2.68, 2.74, 2.74, 2.83, 2.85, 2.85]}, "next_atom_beyond_those_A": 3.54, "Voronoi_volume_A3": 18.2, "from_the_nearest_Ir_site_A": 0.29, "Bader_charge_e": 0.66}, "emptiest_Ir_site_before_it_was_emptied": {"height_A": 1.17, "neighbours_A": {"Ir": [2.56, 2.64, 2.64, 2.68, 2.68, 2.68, 2.72, 2.72, 2.76, 2.76]}, "next_atom_beyond_those_A": 3.37, "Voronoi_volume_A3": 15.4}, "nearest_atom_to_that_site_now_A": 2.27, "Zn_to_that_A": 2.27, "over_the_lowest_form_eV": {"r²SCAN": 0.0}}, {"form": "B", "Zn": {"height_A": 0.04, "neighbours_A": {"Ir": [2.75, 2.75, 2.78, 2.78, 2.9, 2.98, 2.98, 3.01, 3.01, 3.07, 3.08]}, "next_atom_beyond_those_A": 3.58, "Voronoi_volume_A3": 19.0, "from_the_nearest_Ir_site_A": 1.26, "Bader_charge_e": 0.73}, "emptiest_Ir_site_before_it_was_emptied": {"height_A": 0.55, "neighbours_A": {"Ir": [2.56, 2.64, 2.64, 2.65, 2.68, 2.68, 2.7, 2.7, 2.72, 2.72]}, "next_atom_beyond_those_A": 3.73, "Voronoi_volume_A3": 14.9}, "nearest_atom_to_that_site_now_A": 1.46, "Zn_to_that_A": 1.46, "over_the_lowest_form_eV": {"r²SCAN": 0.05}}, {"form": "C", "Zn": {"height_A": 1.04, "neighbours_A": {"Ir": [2.57, 2.61, 2.62, 2.73, 2.74, 2.75, 2.77, 2.77, 2.77, 2.78]}, "next_atom_beyond_those_A": 3.28, "Voronoi_volume_A3": 15.8, "from_the_nearest_Ir_site_A": 0.12, "Bader_charge_e": 0.68}, "emptiest_Ir_site_before_it_was_emptied": {"height_A": 1.17, "neighbours_A": {"Ir": [2.56, 2.64, 2.64, 2.68, 2.68, 2.68, 2.72, 2.72, 2.76, 2.76]}, "next_atom_beyond_those_A": 3.37, "Voronoi_volume_A3": 15.4}, "nearest_atom_to_that_site_now_A": 2.48, "Zn_to_that_A": 4.83, "over_the_lowest_form_eV": {"r²SCAN": 0.17}}, {"form": "D", "Zn": {"height_A": 0.56, "neighbours_A": {"Ir": [2.55, 2.65, 2.66, 2.66, 2.66, 2.68, 2.68, 2.69, 2.73, 2.83]}, "next_atom_beyond_those_A": 3.7, "Voronoi_volume_A3": 15.0, "from_the_nearest_Ir_site_A": 0.04, "Bader_charge_e": 0.59}, "emptiest_Ir_site_before_it_was_emptied": {"height_A": 1.17, "neighbours_A": {"Ir": [2.56, 2.64, 2.64, 2.68, 2.68, 2.68, 2.72, 2.72, 2.76, 2.76]}, "next_atom_beyond_those_A": 3.37, "Voronoi_volume_A3": 15.4}, "nearest_atom_to_that_site_now_A": 2.49, "Zn_to_that_A": 4.69, "over_the_lowest_form_eV": {"r²SCAN": 0.52}}, {"form": "E", "Zn": {"height_A": 1.14, "neighbours_A": {"Ir": [2.53, 2.55, 2.65, 2.67, 2.69, 2.73, 2.74, 2.8, 2.82, 2.96]}, "next_atom_beyond_those_A": 3.39, "Voronoi_volume_A3": 15.6, "from_the_nearest_Ir_site_A": 0.08, "Bader_charge_e": 0.64}, "emptiest_Ir_site_before_it_was_emptied": {"height_A": 0.55, "neighbours_A": {"Ir": [2.56, 2.64, 2.64, 2.65, 2.68, 2.68, 2.7, 2.7, 2.72, 2.72]}, "next_atom_beyond_those_A": 3.73, "Voronoi_volume_A3": 14.9}, "nearest_atom_to_that_site_now_A": 1.71, "Zn_to_that_A": 3.66, "host_atoms_well_off_their_sites": 1, "over_the_lowest_form_eV": {"r²SCAN": 0.92}}, {"form": "F", "Zn": {"height_A": 0.55, "neighbours_A": {"Ir": [2.56, 2.64, 2.65, 2.65, 2.66, 2.66, 2.71, 2.74, 2.81]}, "next_atom_beyond_those_A": 3.17, "Voronoi_volume_A3": 15.6, "from_the_nearest_Ir_site_A": 0.04, "Bader_charge_e": 0.61}, "emptiest_Ir_site_before_it_was_emptied": {"height_A": 0.55, "neighbours_A": {"Ir": [2.56, 2.64, 2.64, 2.65, 2.68, 2.68, 2.7, 2.7, 2.72, 2.72]}, "next_atom_beyond_those_A": 3.73, "Voronoi_volume_A3": 14.9}, "nearest_atom_to_that_site_now_A": 1.52, "Zn_to_that_A": 2.68, "host_atoms_well_off_their_sites": 2, "over_the_lowest_form_eV": {"r²SCAN": 1.7}}], "lowest_form_over_the_lowest_state_of_Zn_here_eV": {"r²SCAN": 1.09, "PBEsol": 1.23, "RPBE": 0.96}, "main_hops": [{"hop": 1, "between_forms": ["C", "B"], "atoms_that_move_A": [["Ir", 2.38], ["Zn", 1.15]], "Zn_at_the_top": {"height_A": 0.14, "neighbours_A": {"Ir": [2.7, 2.73, 2.77, 2.79, 2.83, 2.88, 2.88, 2.89, 2.92, 2.95]}, "next_atom_beyond_those_A": 3.25, "Voronoi_volume_A3": 17.5, "Bader_charge_e": 0.74}, "top_over_its_two_ends_eV": {"r²SCAN": [0.97, 1.09]}, "top_over_the_lowest_form_eV": {"r²SCAN": 1.14}}, {"hop": 2, "between_forms": ["E", "C"], "atoms_that_move_A": [["Ir", 2.49], ["Ir", 1.07]], "Ir_at_the_top": {"height_A": 0.31, "neighbours_A": {"Ir": [2.41, 2.5, 2.57, 2.64, 2.65, 2.69]}, "next_atom_beyond_those_A": 3.05, "Voronoi_volume_A3": 17.1, "Bader_charge_e": 0.03}, "top_over_its_two_ends_eV": {"r²SCAN": [0.72, 1.46]}, "top_over_the_lowest_form_eV": {"r²SCAN": 1.63}}, {"hop": 3, "between_forms": ["one that isn't listed", "one that isn't listed"], "atoms_that_move_A": [["Ir", 1.54]], "Ir_at_the_top": {"height_A": 0.64, "neighbours_A": {"Ir": [2.45, 2.48, 2.67, 2.69, 2.88, 2.91, 2.96, 3.06]}, "next_atom_beyond_those_A": 3.23, "Voronoi_volume_A3": 18.4, "Bader_charge_e": 0.08}, "top_over_the_lowest_form_eV": {"r²SCAN": 1.77}}, {"hop": 4, "between_forms": ["one that isn't listed", "F"], "atoms_that_move_A": [["Ir", 1.38]], "Ir_at_the_top": {"height_A": 0.37, "neighbours_A": {"Ir": [2.48, 2.54, 2.55, 2.56]}, "next_atom_beyond_those_A": 2.81, "Voronoi_volume_A3": 17.7, "Bader_charge_e": 0.05}, "top_over_the_lowest_form_eV": {"r²SCAN": 1.8}}, {"hop": 5, "between_forms": ["F", "D"], "atoms_that_move_A": [["Ir", 1.45], ["Ir", 1.21]], "Ir_at_the_top": {"height_A": 0.35, "neighbours_A": {"Ir": [2.41, 2.51, 2.58, 2.61, 2.66, 2.67]}, "next_atom_beyond_those_A": 3.04, "Voronoi_volume_A3": 17.1, "Bader_charge_e": -0.0}, "top_over_its_two_ends_eV": {"r²SCAN": [0.15, 1.33]}, "top_over_the_lowest_form_eV": {"r²SCAN": 1.85}}], "lowest_route_along_[1-10]": {"hops_in_a_repeat": 7, "repeat_A": {"[1-10]": 2.72, "[11-4]": 0.0}, "highest_hop": 2, "migration_barrier_eV": {"r²SCAN": 1.63, "PBEsol": 1.67, "RPBE": 1.55}}, "lowest_route_along_[11-4]": {"hops_in_a_repeat": 32, "repeat_A": {"[1-10]": 2.72, "[11-4]": 8.16}, "highest_hop": 5, "migration_barrier_eV": {"r²SCAN": 1.85, "PBEsol": 1.85, "RPBE": 1.72}}}, {"defect": "Zn as an interstitial, or on a site beside an interstitial Ir atom", "searched": {"PET-MAD": {"starts": 145, "forms": 21, "paths": 243}, "r²SCAN": {"forms": 5, "paths": 5}}, "forms": [{"form": "A", "Zn": {"height_A": 0.5, "neighbours_A": {"Ir": [2.3, 2.37, 2.37, 2.42, 2.5, 2.5, 2.57, 2.57]}, "next_atom_beyond_those_A": 3.39, "Voronoi_volume_A3": 12.6, "from_the_nearest_Ir_site_A": 2.03, "Bader_charge_e": 0.51}, "over_the_lowest_form_eV": {"r²SCAN": 0.0}}, {"form": "B", "Zn": {"height_A": 1.43, "neighbours_A": {"Ir": [2.35, 2.49, 2.51, 2.52, 2.57, 2.67, 2.71, 2.73, 2.84]}, "next_atom_beyond_those_A": 3.21, "Voronoi_volume_A3": 14.1, "from_the_nearest_Ir_site_A": 0.39, "Bader_charge_e": 0.6}, "Ir_atom_farthest_off_a_site": {"height_A": 0.27, "neighbours_A": {"Zn": [2.35], "Ir": [2.36, 2.46, 2.47, 2.58, 2.58, 2.6, 2.62]}, "next_atom_beyond_those_A": 3.33, "Voronoi_volume_A3": 13.4, "from_the_nearest_Ir_site_A": 1.97}, "Zn_to_that_A": 2.35, "host_atoms_well_off_their_sites": 1, "over_the_lowest_form_eV": {"r²SCAN": 1.0}}, {"form": "C", "Zn": {"height_A": 1.68, "neighbours_A": {"Ir": [2.63, 2.64, 2.68, 2.68, 2.77, 2.77, 2.79, 2.82, 2.82, 2.91, 2.91]}, "next_atom_beyond_those_A": 3.27, "Voronoi_volume_A3": 15.7, "from_the_nearest_Ir_site_A": 0.15, "Bader_charge_e": 0.67}, "Ir_atom_farthest_off_a_site": {"height_A": 0.34, "neighbours_A": {"Ir": [2.38, 2.38, 2.42, 2.49, 2.57, 2.57, 2.59, 2.59]}, "next_atom_beyond_those_A": 3.41, "Voronoi_volume_A3": 13.4, "from_the_nearest_Ir_site_A": 2.05}, "Zn_to_that_A": 3.42, "host_atoms_well_off_their_sites": 1, "over_the_lowest_form_eV": {"r²SCAN": 1.35}}, {"form": "D", "Zn": {"height_A": 1.87, "neighbours_A": {"Ir": [2.51, 2.58, 2.65, 2.66, 2.7, 2.71, 2.71, 2.76, 2.8, 2.92, 2.94, 2.97]}, "next_atom_beyond_those_A": 3.69, "Voronoi_volume_A3": 14.5, "from_the_nearest_Ir_site_A": 0.22, "Bader_charge_e": 0.62}, "Ir_atom_farthest_off_a_site": {"height_A": 0.43, "neighbours_A": {"Ir": [2.39, 2.4, 2.43, 2.48, 2.56, 2.6, 2.66], "Zn": [2.51]}, "next_atom_beyond_those_A": 3.38, "Voronoi_volume_A3": 13.4, "from_the_nearest_Ir_site_A": 2.05}, "Zn_to_that_A": 2.51, "host_atoms_well_off_their_sites": 1, "over_the_lowest_form_eV": {"r²SCAN": 1.35}}], "lowest_form_over_the_lowest_state_of_Zn_here_eV": {"r²SCAN": 1.41, "PBEsol": 1.42, "RPBE": 1.44}, "main_hops": [{"hop": 1, "between_forms": ["A", "A"], "atoms_that_move_A": [["Zn", 2.72]], "Zn_at_the_top": {"height_A": 0.73, "neighbours_A": {"Ir": [2.25, 2.25, 2.36, 2.42, 2.43, 2.75, 2.75]}, "next_atom_beyond_those_A": 3.29, "Voronoi_volume_A3": 13.5, "Bader_charge_e": 0.54}, "top_over_its_two_ends_eV": {"r²SCAN": [1.07, 1.07]}, "top_over_the_lowest_form_eV": {"r²SCAN": 1.07}}, {"hop": 2, "between_forms": ["B", "D"], "atoms_that_move_A": [["Zn", 2.38], ["Ir", 2.25], ["Ir", 1.96]], "Zn_at_the_top": {"height_A": 1.84, "neighbours_A": {"Ir": [2.36, 2.38, 2.38, 2.39, 2.48, 2.59]}, "next_atom_beyond_those_A": 2.86, "Voronoi_volume_A3": 13.3, "Bader_charge_e": 0.54}, "top_over_its_two_ends_eV": {"r²SCAN": [1.78, 1.42]}, "top_over_the_lowest_form_eV": {"r²SCAN": 2.78}}, {"hop": 3, "between_forms": ["C", "D"], "atoms_that_move_A": [["Ir", 2.48], ["Ir", 2.41], ["Ir", 2.09]], "Ir_at_the_top": {"height_A": 1.7, "neighbours_A": {"Ir": [2.41, 2.43, 2.45, 2.49, 2.59, 2.71, 2.96, 2.97], "Zn": [2.65]}, "next_atom_beyond_those_A": 3.3, "Voronoi_volume_A3": 14.2, "Bader_charge_e": -0.05}, "top_over_its_two_ends_eV": {"r²SCAN": [1.71, 1.71]}, "top_over_the_lowest_form_eV": {"r²SCAN": 3.06}}], "lowest_route_along_[1-10]": {"hops_in_a_repeat": 1, "repeat_A": {"[1-10]": 2.72, "[11-4]": 0.0}, "highest_hop": 1, "migration_barrier_eV": {"r²SCAN": 1.07, "PBEsol": 1.11, "RPBE": 0.97}}, "lowest_route_along_[11-4]": {"hops_in_a_repeat": 10, "repeat_A": {"[1-10]": 2.72, "[11-4]": 8.16}, "highest_hop": 3, "migration_barrier_eV": {"r²SCAN": 3.06, "PBEsol": 3.21, "RPBE": 2.63}}}], "result": {"in the perfect crystal": {"carried_in_r²SCAN_by": "Zn in place of Ir, with one Ir vacancy", "activation_energy_eV": {"r²SCAN": 4.11, "PBEsol": 4.43, "RPBE": 3.88}}, "along [1-10]": {"carried_in_r²SCAN_by": "Zn as an interstitial, or on a site beside an interstitial Ir atom", "activation_energy_eV": {"r²SCAN": 2.47, "PBEsol": 2.54, "RPBE": 2.4}}, "along [11-4]": {"carried_in_r²SCAN_by": "Zn in place of Ir, with one Ir vacancy", "activation_energy_eV": {"r²SCAN": 2.93, "PBEsol": 3.08, "RPBE": 2.68}}, "segregation_energy_eV_negative_if_bound": {"r²SCAN": -0.16, "PBEsol": -0.2, "RPBE": -0.18}, "easiest_top_over_the_lowest_state_in_the_perfect_crystal_eV": {"r²SCAN": 2.31, "PBEsol": 2.34, "RPBE": 2.22}, "easiest_direction_less_the_perfect_crystal_eV": {"r²SCAN": -1.63, "PBEsol": -1.9, "RPBE": -1.47}, "agreement": "The methods agree on the sign. In r²SCAN, PBEsol and RPBE the activation energy is lower along the boundary. They span 0.43 eV, or 23% of the largest.", "with_the_segregation_energy_counted": {"about": "That difference plus the segregation energy is the change in the activation energy of the flux of Zn, while it's dilute and in equilibrium with the perfect crystal. A strongly bound one soon fills its sites, and then gains less.", "easiest_direction_less_the_perfect_crystal_eV": {"r²SCAN": -1.79, "PBEsol": -2.1, "RPBE": -1.65}, "agreement": "The methods agree on the sign. In r²SCAN, PBEsol and RPBE that flux has a lower activation energy along the boundary. They span 0.45 eV, or 21% of the largest."}, "log10_rates": {"about": "The common logarithm of (kT/h) exp(−E/kT), per second, with that activation energy as E. The prefactor is assumed, and entropies and correlation are left out, so it may be off by a few powers of ten.", "at_100_C": {"easiest direction": {"r²SCAN": -20.5, "PBEsol": -21.4, "RPBE": -19.5, "spread": 1.9}, "perfect crystal": {"r²SCAN": -42.6, "PBEsol": -46.9, "RPBE": -39.5, "spread": 7.4}}, "at_400_C": {"easiest direction": {"r²SCAN": -5.3, "PBEsol": -5.9, "RPBE": -4.8, "spread": 1.1}, "perfect crystal": {"r²SCAN": -17.6, "PBEsol": -20.0, "RPBE": -15.9, "spread": 4.1}}}}, "structures": {"of": "Zn as an interstitial, or on a site beside an interstitial Ir atom, at the boundary, relaxed in r²SCAN", "cell_A": [[5.4376, 8.1564, 0.0], [-5.4376, 8.1564, 0.0], [0.0, 0.0, 24.9579]], "boundary_at_z_A": 12.48, "symbols": "Ir Ir Ir Ir Ir Ir Ir Ir Ir Ir Ir Ir Ir Ir Ir Ir Ir Ir Ir Ir Ir Ir Ir Ir Ir Ir Ir Ir Ir Ir Ir Ir Ir Ir Ir Ir Ir Ir Ir Ir Ir Ir Ir Ir Ir Ir Ir Ir Ir Ir Ir Ir Ir Ir Ir Ir Ir Ir Ir Ir Ir Ir Ir Ir Ir Ir Ir Ir Ir Ir Ir Ir Ir Ir Ir Ir Ir Ir Ir Ir Ir Ir Ir Ir Ir Ir Ir Ir Ir Ir Ir Ir Ir Ir Ir Ir Ir Ir Ir Ir Ir Ir Ir Ir Ir Ir Ir Ir Ir Ir Ir Ir Ir Ir Ir Ir Ir Ir Ir Ir Ir Ir Ir Ir Ir Ir Ir Ir Ir Ir Ir Ir Ir Ir Ir Ir Ir Ir Ir Ir Ir Ir Ir Ir Ir Ir Ir Ir Ir Ir Ir Ir Zn", "lowest_form_A": [[-0.68, 14.33, 0.55], [-2.04, 8.36, 1.16], [-0.68, 10.69, 1.72], [-2.04, 14.77, 23.24], [-0.68, 12.43, 23.79], [-2.04, 10.25, 24.41], [2.04, 6.18, 0.55], [0.68, 0.2, 1.16], [2.04, 2.53, 1.72], [0.68, 6.61, 23.24], [2.04, 4.28, 23.79], [0.68, 2.1, 24.41], [2.04, 14.33, 0.55], [0.68, 8.36, 1.16], [2.04, 10.69, 1.72], [0.68, 14.77, 23.24], [2.04, 12.43, 23.79], [0.68, 10.25, 24.41], [4.76, 14.33, 0.55], [3.4, 8.36, 1.16], [4.76, 10.69, 1.72], [3.4, 14.77, 23.24], [4.76, 12.43, 23.79], [3.4, 10.25, 24.41], [-2.04, 12.91, 2.39], [-0.68, 15.18, 3.04], [-2.04, 9.3, 3.66], [-0.68, 11.55, 4.28], [-2.04, 13.82, 4.95], [-0.68, 16.1, 5.57], [-2.04, 10.19, 6.21], [-0.68, 12.43, 6.84], [-2.04, 14.72, 7.48], [-0.68, 8.83, 8.16], [-2.03, 11.09, 8.75], [-0.69, 13.34, 9.39], [-2.04, 15.62, 10.05], [-0.68, 9.68, 10.76], [-2.04, 12.01, 11.28], [-0.71, 14.16, 11.95], [-2.05, 10.14, 13.04], [-0.78, 16.06, 13.83], [-2.04, 13.77, 14.23], [-0.68, 11.56, 14.91], [-2.03, 9.32, 15.58], [-0.68, 15.16, 16.24], [-2.04, 12.92, 16.82], [-0.67, 10.66, 17.49], [-2.04, 8.36, 18.11], [-0.68, 14.27, 18.76], [-2.04, 12.03, 19.38], [-0.68, 9.74, 20.0], [-2.04, 15.63, 20.67], [-0.68, 13.38, 21.3], [-2.04, 11.1, 21.91], [-0.68, 8.84, 22.57], [0.68, 4.76, 2.4], [2.04, 7.02, 3.05], [0.68, 1.14, 3.66], [2.04, 3.39, 4.29], [0.68, 5.66, 4.96], [2.04, 7.94, 5.59], [0.68, 2.04, 6.21], [2.04, 4.28, 6.85], [0.68, 6.56, 7.49], [2.05, 0.67, 8.12], [0.68, 2.94, 8.76], [2.04, 5.21, 9.4], [0.68, 7.47, 10.07], [2.07, 1.62, 10.66], [0.68, 3.9, 11.28], [2.04, 6.06, 11.94], [0.68, 2.17, 13.08], [2.03, 7.97, 13.66], [0.68, 5.64, 14.22], [2.04, 3.4, 14.92], [0.68, 1.13, 15.58], [2.04, 7.02, 16.18], [0.68, 4.77, 16.81], [2.04, 2.5, 17.48], [0.68, 0.2, 18.12], [2.04, 6.12, 18.74], [0.68, 3.87, 19.37], [2.04, 1.59, 20.0], [0.68, 7.48, 20.67], [2.04, 5.22, 21.29], [0.68, 2.95, 21.91], [2.04, 0.68, 22.57], [0.68, 12.91, 2.37], [2.04, 15.18, 3.04], [0.68, 9.29, 3.67], [2.04, 11.55, 4.28], [0.68, 13.8, 4.91], [2.04, 16.1, 5.57], [0.68, 10.18, 6.22], [2.04, 12.43, 6.84], [0.68, 14.68, 7.39], [2.04, 8.83, 8.16], [0.68, 11.08, 8.78], [2.05, 13.34, 9.39], [0.68, 15.54, 9.82], [2.04, 9.68, 10.76], [0.68, 12.01, 11.29], [2.06, 14.16, 11.95], [0.68, 10.14, 13.03], [2.14, 16.06, 13.82], [0.68, 13.79, 14.23], [2.04, 11.56, 14.91], [0.68, 9.3, 15.56], [2.04, 15.16, 16.24], [0.68, 12.91, 16.82], [2.03, 10.66, 17.49], [0.68, 8.37, 18.1], [2.04, 14.27, 18.76], [0.68, 12.04, 19.39], [2.04, 9.74, 20.0], [0.68, 15.63, 20.67], [2.04, 13.38, 21.3], [0.68, 11.1, 21.92], [2.04, 8.84, 22.57], [3.4, 12.91, 2.39], [4.76, 15.18, 3.05], [3.4, 9.3, 3.66], [4.76, 11.55, 4.29], [3.4, 13.82, 4.95], [4.76, 16.1, 5.59], [3.4, 10.19, 6.21], [4.75, 12.44, 6.85], [3.4, 14.72, 7.48], [4.75, 8.83, 8.12], [3.39, 11.09, 8.75], [4.76, 13.37, 9.4], [3.4, 15.62, 10.05], [4.72, 9.77, 10.66], [3.4, 12.01, 11.28], [4.75, 14.22, 11.94], [3.41, 10.14, 13.04], [4.76, 16.13, 13.66], [3.4, 13.77, 14.23], [4.75, 11.56, 14.92], [3.38, 9.32, 15.58], [4.76, 15.18, 16.18], [3.4, 12.92, 16.82], [4.76, 10.65, 17.48], [3.39, 8.37, 18.11], [4.76, 14.28, 18.74], [3.4, 12.03, 19.38], [4.76, 9.74, 20.0], [3.4, 15.63, 20.67], [4.76, 13.38, 21.29], [3.4, 11.1, 21.91], [4.76, 8.84, 22.57], [0.68, 0.01, 11.98]], "top_of_the_easiest_route_A": [[-0.68, 14.33, 0.55], [-2.04, 8.36, 1.16], [-0.68, 10.69, 1.72], [-2.04, 14.77, 23.24], [-0.68, 12.43, 23.79], [-2.04, 10.25, 24.41], [2.04, 6.18, 0.55], [0.68, 0.2, 1.16], [2.04, 2.53, 1.72], [0.68, 6.61, 23.24], [2.04, 4.28, 23.79], [0.68, 2.1, 24.41], [2.04, 14.33, 0.55], [0.68, 8.36, 1.16], [2.04, 10.69, 1.72], [0.68, 14.77, 23.24], [2.04, 12.43, 23.79], [0.68, 10.25, 24.41], [4.76, 14.33, 0.55], [3.4, 8.36, 1.16], [4.76, 10.69, 1.72], [3.4, 14.77, 23.24], [4.76, 12.43, 23.79], [3.4, 10.25, 24.41], [-2.04, 12.92, 2.39], [-0.68, 15.18, 3.04], [-2.04, 9.3, 3.66], [-0.68, 11.56, 4.28], [-2.04, 13.83, 4.96], [-0.68, 16.11, 5.58], [-2.03, 10.21, 6.21], [-0.66, 12.46, 6.82], [-2.04, 14.73, 7.48], [-0.68, 8.85, 8.14], [-2.0, 11.14, 8.72], [-0.67, 13.37, 9.39], [-2.04, 15.64, 10.07], [-0.7, 9.7, 10.73], [-2.01, 12.08, 11.32], [-0.63, 14.22, 11.94], [-2.04, 10.14, 13.04], [-0.68, 16.1, 13.69], [-2.04, 13.76, 14.21], [-0.69, 11.53, 14.9], [-2.02, 9.3, 15.6], [-0.68, 15.16, 16.19], [-2.04, 12.9, 16.8], [-0.68, 10.64, 17.49], [-2.04, 8.35, 18.12], [-0.68, 14.26, 18.74], [-2.04, 12.02, 19.37], [-0.68, 9.73, 20.0], [-2.04, 15.62, 20.67], [-0.68, 13.37, 21.3], [-2.04, 11.1, 21.91], [-0.68, 8.83, 22.57], [0.68, 4.76, 2.39], [2.04, 7.02, 3.04], [0.68, 1.15, 3.66], [2.04, 3.4, 4.29], [0.68, 5.67, 4.96], [2.04, 7.95, 5.58], [0.68, 2.05, 6.21], [2.04, 4.3, 6.85], [0.69, 6.57, 7.48], [2.04, 0.69, 8.13], [0.64, 2.99, 8.72], [2.04, 5.23, 9.41], [0.68, 7.48, 10.07], [2.04, 1.89, 10.56], [0.65, 3.92, 11.32], [2.04, 6.09, 11.92], [0.68, 1.99, 13.04], [2.04, 7.95, 13.66], [0.68, 5.61, 14.21], [2.04, 3.38, 14.89], [0.66, 1.14, 15.6], [2.04, 7.0, 16.18], [0.68, 4.74, 16.8], [2.04, 2.48, 17.48], [0.68, 0.19, 18.12], [2.04, 6.1, 18.73], [0.68, 3.86, 19.37], [2.04, 1.58, 20.0], [0.68, 7.47, 20.67], [2.04, 5.21, 21.29], [0.68, 2.94, 21.91], [2.04, 0.68, 22.57], [0.68, 12.91, 2.38], [2.04, 15.18, 3.04], [0.68, 9.3, 3.66], [2.04, 11.56, 4.28], [0.69, 13.83, 4.93], [2.04, 16.11, 5.58], [0.68, 10.2, 6.22], [2.04, 12.44, 6.85], [0.68, 14.72, 7.44], [2.04, 8.84, 8.16], [0.68, 11.09, 8.76], [2.04, 13.37, 9.41], [0.59, 15.6, 9.93], [2.04, 9.69, 10.75], [0.66, 11.98, 11.27], [2.04, 13.95, 12.1], [0.67, 10.11, 13.02], [2.04, 16.02, 13.98], [0.66, 13.75, 14.28], [2.04, 11.52, 14.9], [0.68, 9.28, 15.56], [2.04, 15.1, 16.32], [0.67, 12.88, 16.82], [2.04, 10.63, 17.48], [0.68, 8.35, 18.11], [2.04, 14.24, 18.8], [0.68, 12.02, 19.39], [2.04, 9.73, 20.0], [0.68, 15.62, 20.68], [2.04, 13.36, 21.31], [0.68, 11.09, 21.92], [2.04, 8.83, 22.57], [3.4, 12.91, 2.38], [4.76, 15.18, 3.04], [3.4, 9.3, 3.66], [4.75, 11.56, 4.28], [3.39, 13.83, 4.93], [4.76, 16.11, 5.58], [3.4, 10.2, 6.22], [4.74, 12.46, 6.82], [3.4, 14.72, 7.44], [4.75, 8.85, 8.14], [3.4, 11.09, 8.76], [4.75, 13.37, 9.39], [3.48, 15.59, 9.93], [4.77, 9.7, 10.73], [3.42, 11.98, 11.27], [4.71, 14.22, 11.94], [3.41, 10.11, 13.02], [4.75, 16.1, 13.69], [3.42, 13.75, 14.29], [4.76, 11.53, 14.9], [3.4, 9.28, 15.56], [4.76, 15.16, 16.19], [3.41, 12.88, 16.82], [4.75, 10.64, 17.49], [3.39, 8.35, 18.11], [4.76, 14.26, 18.74], [3.4, 12.02, 19.39], [4.76, 9.73, 20.0], [3.4, 15.62, 20.68], [4.76, 13.37, 21.3], [3.4, 11.09, 21.92], [4.76, 8.83, 22.57], [2.04, -0.03, 11.75]]}, "run_times": ["search for forms and paths on the learned potential PET-MAD, 18 runs (107 to 153 atoms): 2 to 1,626 s each on 8 vCPUs (AMD EPYC, Intel Xeon).", "search for forms and paths on the learned potential PET-MAD, 2 runs (151 to 153 atoms): 2,315 to 5,571 s each on 16 vCPUs (AMD EPYC).", "force constants on the learned potential PET-MAD, from which DFT's optimiser starts, 18 runs (151 to 153 atoms): 44 to 223 s each on 8 vCPUs (AMD EPYC, Intel Xeon).", "r²SCAN relaxations of forms, paths and saddles in the DFT code, 22 runs (151 to 153 atoms): 13 to 136 s each on one H100.", "r²SCAN single point, with a search for lower electronic states, in the DFT code, 26 runs (107 to 153 atoms): 41 to 75 s each on one H100.", "PBEsol stresses of the perfect crystal, for its lattice, in the DFT code (1 atoms): 5 s on 16 vCPUs (AMD EPYC).", "PBEsol single point, with a search for lower electronic states, in the DFT code, 10 runs (151 to 153 atoms): 22 to 32 s each on one H100.", "RPBE stresses of the perfect crystal, for its lattice, in the DFT code (1 atoms): 5 s on 16 vCPUs (AMD EPYC).", "RPBE single point, with a search for lower electronic states, in the DFT code, 10 runs (151 to 153 atoms): 24 to 33 s each on one H100.", "r²SCAN single point, with a search for lower electronic states, in the DFT code, 2 runs (108 to 152 atoms): 49 to 52 s each on one H200.", "PBEsol single point, with a search for lower electronic states, in the DFT code (152 atoms): 20 s on one H200.", "RPBE single point, with a search for lower electronic states, in the DFT code (152 atoms): 25 s on one H200.", "r²SCAN relaxations of forms, paths and saddles in the DFT code, 6 runs (107 to 108 atoms): 356 to 1,026 s each on 8 vCPUs (AMD EPYC 9755, Intel Xeon).", "PBEsol single point, with a search for lower electronic states, in the DFT code, 5 runs (107 to 108 atoms): 145 to 291 s each on 8 vCPUs (AMD EPYC, Intel Xeon).", "RPBE single point, with a search for lower electronic states, in the DFT code, 5 runs (107 to 108 atoms): 153 to 405 s each on 8 vCPUs (AMD EPYC, AMD EPYC 9755, Intel Xeon)."]}